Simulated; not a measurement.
{"formula": "NiSn", "space_group": "P6/mmm", "property": "electric field gradients and quadrupole couplings", "method": {"name": "r²SCAN", "program": "our DFT code", "known_error": "In our tests on 74 crystals, 83 quadrupole couplings of various elements lay typically 10% from the measured ones, and within 25% four times in five, though small ones can be far off."}, "notes": ["The gradients are for atoms at rest. Vzz is the tensor's principal value of largest size. A coupling is the size of eQVzz/h, for the isotope's tabulated quadrupole moment Q (Stone, IAEA, INDC(NDS)-0833, 2021). A site's number counts its element's sites in the structure's order.", "Spin–orbit coupling is left out, which can move the gradients at and beside Sn. In our tests it moved some heavy elements' by next to nothing, and Bi's in Bi₂Se₃ by over half.", "The gradient at Ni is less sure than the known error says. In our repeats of gradients over 0.3 × 10²¹ V/m² that passed our other checks, our DFT code's and VASP's sizes differed by over a quarter at 17 of 48 sites of Ni and 12 of 44 of Ir, against 4% of all others."], "caution": "Some of these results are doubtful; see the notes after them.", "values": {"sites": {"Ni": {"Vzz_1e21_V_per_m2": -3.41, "asymmetry": 0.42, "Vzz_axis": "at right angles to c", "isotope": "61Ni", "quadrupole_coupling_size_MHz": 13.3, "highest_NQR_line_MHz": 6.86}, "Sn1": {"Vzz_1e21_V_per_m2": 35.3, "asymmetry": 0.0}, "Sn2": {"Vzz_1e21_V_per_m2": -19.6, "asymmetry": 0.0}}}, "structure": {"cell": {"a": 5.256, "c": 4.274}, "sites": [["Ni", "3f", 0.5, 0, 0], ["Sn", "1a", 0, 0, 0], ["Sn", "2d", "1/3", "2/3", 0.5]], "relaxed_in": "r²SCAN", "starting_structure": "a calculated one from the Alexandria database"}, "ground_state": {"method": "r²SCAN", "program": "our DFT code", "energy_above_hull_meV_per_atom": 38, "magnetic_order": "none"}, "notes_on_the_results": {"notes": ["By Löwdin's projections, Ni's d orbitals hold 8.95 electrons, and dxy + dx²−y² − (dxz + dyz)/2 − dz² is −0.02, with z along the axis of Vzz. These counts move charge from anions to cations, so they compare only between sites with like neighbours, and to about 0.03 electron. A positive imbalance makes Vzz more positive, but uneven p orbitals, which aren't counted, often outweigh it.", "At Sn1 and Sn2, a coarser mesh of k-points may change the gradient by up to a quarter, or by 0.04 × 10²¹ V/m² where it is small.", "The remaining notes are on the crystal's structure and ground state.", "The crystal lies 38 meV per atom above another structure of this formula, in space group P6_3/mmc."]}, "run_times": {"this_property": ["Our DFT code, r²SCAN single point with electric field gradients (6 atoms, 4,864 k-points): 21 s on 16 vCPUs (Intel Xeon).", "Our DFT code, r²SCAN single point with electric field gradients (6 atoms, 2,160 k-points): 29 s on 4 vCPUs (Intel Xeon).", "Our DFT code, r²SCAN single point (6 atoms, 1,200 k-points): 29 s on 4 vCPUs (Intel Xeon).", "Together these used 9.5 vCPU-minutes."]}}